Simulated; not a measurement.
{"formula": "Sr2Pd4AgSn3", "space_group": "P-4m2", "property": "relaxed structure and formation energy", "method": {"name": "r²SCAN", "program": "dft", "known_error": "On alloys and other crystals with few anions or none in our tests, it missed measured formation enthalpies by 0.05 eV per atom and volumes by 1.5% on average. Its competing phases and elements may have used any of our builds. Put on one zero, their energies agreed within 0.13 meV per atom in nine of ten, but about one magnetic run in fifty ended in another state."}, "notes": ["A learned potential took the relaxation's first steps, and DFT finished it. No distortion of lower symmetry was looked for, except any that an order of spins or orbitals brings, so the crystal may be unstable against one.", "The values with spin–orbit coupling rest on a further run, with no atom moved. All the others leave it out.", "The hull is built from a list of measured and predicted phases of these elements, in the same method. Most of those were relaxed by a learned potential and then loosely by DFT, which in a few left the potential's cell as it was.", "In our tests the cohesive energies of 22 transition metals missed by 0.4 eV per atom on average, and a compound carries its elements' errors in proportion.", "The states at the Fermi level are averaged over about 0.1 eV.", "A label such as Pd1 counts that element's sites, in the structure's order.", "The formation energy is relative to fcc Sr (ferromagnetic in r²SCAN, unlike the real metal; the moments lower that metal by about 8 meV per Sr atom), fcc Pd (ferromagnetic in r²SCAN, unlike the real metal; the moments lower that metal by about 10 meV per Pd atom), fcc Ag and grey Sn.", "Our list of phases has no other structure of this formula, so none was compared.", "r²SCAN puts grey tin, the reference for Sn, about 0.1 eV per atom too far below white tin, the metal (against the real difference in Mehl et al., arXiv:2010.07168). So a metal's formation energy can be about 0.1 eV too high for each Sn atom, as our fit to measured intermetallics also finds, with a wide scatter. That changes its energy above the hull only where elemental Sn is a competing phase."], "values": {"formation_energy_eV_per_atom": -0.663, "energy_above_hull_meV_per_atom": 8, "cohesive_energy_eV_per_atom": 3.93, "band_gap_eV": 0.0, "states_at_fermi_level_per_eV_per_atom": 0.46, "unenhanced_sommerfeld_coefficient_mJ_per_K2_per_mol_of_atoms": 1.07, "density_g_per_cm3": 7.74, "volume_Å3_per_atom": 22.86, "magnetic_order": "none", "formation_energy_with_spin_orbit_eV_per_atom": -0.659, "band_gap_with_spin_orbit_eV": 0.0, "states_at_fermi_level_with_spin_orbit_per_eV_per_atom": 0.46, "dimensions_of_bonding": 3, "is_polar": false, "nearest_neighbours_Å": {"Pd–Sn": 2.63, "Pd–Ag": 2.72, "Sr–Pd": 3.47}, "neighbours": {"Sr": "8 Pd (4 at 3.47 and 4 at 3.57 Å), 6 Sn at 3.53 Å and 2 Ag at 3.53 Å [1 more Sn at 4.08 Å]", "Pd1 and Pd2": "4 Sn at 2.66 Å, 4 Pd at 3.24 Å and 4 Sr at 3.57 Å", "Pd3": "3 Sn (1 at 2.63 and 2 at 2.72 Å), 2 Ag at 2.72 Å and 4 Sr at 3.47 Å", "Ag": "4 Pd at 2.72 Å, 4 Sn at 3.24 Å and 4 Sr at 3.53 Å [distorted cuboctahedron]", "Sn1": "4 Pd at 2.72 Å, 4 Ag at 3.24 Å and 4 Sr at 3.53 Å [distorted cuboctahedron]", "Sn2": "5 Pd (1 at 2.63 and 4 at 2.66 Å) and 4 Sr at 3.53 Å [1 more Sr at 4.08 Å]"}, "lowest_mixture_of_other_formulas": [{"formula": "SrPd2Sn2", "space_group": "P2_1/m", "share_of_atoms": 0.5, "formation_energy_eV_per_atom": -0.747, "structure_is_from": "OQMD"}, {"formula": "SrPd2Sn", "space_group": "Pnma", "share_of_atoms": 0.4, "formation_energy_eV_per_atom": -0.744, "structure_is_from": "Alexandria"}, {"formula": "Ag", "share_of_atoms": 0.1}], "energy_above_that_mixture_meV_per_atom": 8}, "structure": {"cell": {"a": 4.588, "c": 10.86}, "sites": [["Sr", "2g", 0, 0.5, 0.2524], ["Pd", "1a", 0, 0, 0], ["Pd", "1b", 0.5, 0.5, 0], ["Pd", "2g", 0, 0.5, 0.6346], ["Ag", "1c", 0.5, 0.5, 0.5], ["Sn", "1d", 0, 0, 0.5], ["Sn", "2g", 0, 0.5, 0.8764]], "relaxed_in": "r²SCAN", "before_relaxation": {"source": "a calculated one from the Alexandria database", "space_group": "P-4m2", "cell": {"a": 4.674, "c": 10.762}, "sites": [["Sr", "2g", 0, 0.5, 0.2512], ["Pd", "1a", 0, 0, 0], ["Pd", "1b", 0.5, 0.5, 0], ["Pd", "2g", 0, 0.5, 0.6343], ["Ag", "1c", 0.5, 0.5, 0.5], ["Sn", "1d", 0, 0, 0.5], ["Sn", "2g", 0, 0.5, 0.8789]]}}, "notes_on_the_results": {"notes": ["No lower state came from starting with parallel spins."]}, "run_times": {"relaxation_and_ground_state": ["The learned potential PET-MAD, first guess at the structure, which DFT may not use (10 atoms): 13 s on 4 vCPUs (AMD EPYC).", "r²SCAN single point, 5 runs (10 atoms): from 14 s (144 k-points, light settings) to 25 s (384 k-points) on 4 vCPUs (AMD EPYC), summing to 99 s.", "r²SCAN relaxation (10 atoms, 192 k-points, 5 steps): 14 s on 16 vCPUs (AMD EPYC).", "r²SCAN single point with band energies (10 atoms, 196 k-points, bands at 121 k-points): 18 s on 16 vCPUs (AMD EPYC).", "r²SCAN single point with density of states (10 atoms, 147 k-points, 1,176-point k-mesh for the density of states): 20 s on 16 vCPUs (AMD EPYC).", "r²SCAN+SOC single point with density of states (10 atoms, 147 k-points, 1,176-point k-mesh for the density of states): 49 s on 16 vCPUs (AMD EPYC).", "Together these used 34 vCPU-minutes."]}}